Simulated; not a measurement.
{"formula": "Mg3ZnO4", "space_group": "P4/mmm", "property": "point defect", "of": {"defect": "Zn vacancy"}, "method": {"name": "HSE06 supercell at one k-point, with the atoms held where r²SCAN left them after a search in PBEsol, and corrected for its size", "program": "VASP 6.6.1, with our DFT code for the band gap and the permittivities, and pydefect 0.10.1 for the correction", "known_error": "This sort of defect wasn't checked systematically, but donors' levels deeper than 0.1 eV were 0.3 eV from measured ones on average, and anion vacancies' 0.5 eV; it binds localised holes less deeply than our study in r²SCAN, by up to 2 eV in the widest gaps."}, "notes": ["Charges from +2 to −2 were calculated, in a supercell of 96 atoms whose images lie 10.3 Å apart. There, at one mean-value k-point, away from Γ, VASP relaxed 25 defect structures with PBEsol, and then, with r²SCAN, the best at each charge that the defect held. A relaxation stops, often at its first step in the second functional, once it is predicted to gain under 4 meV more in the first or 8 meV in the second, and that gain is counted. One that runs out of steps may have up to 50 meV left. The size correction (after Kumagai and Oba) uses a static permittivity of 11.9 to 12.4 by axis.", "At a charge of 0 or above, the vacancy's holes can bond the anions around it in many ways. So further starting structures brought those anions together, or moved one towards the empty site. The most promising new structures, if any, were also relaxed in r²SCAN, and count where it finds them clearly lower. A still lower one isn't ruled out.", "The remaining notes are on the crystal's structure and ground state.", "The gap in r²SCAN is typically 20 to 30% too narrow, by our tests."], "caution": "Some of these results are doubtful; see the notes after them.", "values": {"host_band_gap_eV": 4.52, "stable_charges": null, "transition_levels": [{"charges": "0/-1", "above_valence_band_eV": null, "below_conduction_band_eV": null}, {"charges": "-1/-2", "above_valence_band_eV": null, "below_conduction_band_eV": null}]}, "structure": {"cell": {"a": 2.987, "c": 8.439}, "sites": [["Mg", "1a", 0, 0, 0], ["Mg", "2h", 0.5, 0.5, 0.2505], ["Zn", "1b", 0, 0, 0.5], ["O", "1c", 0.5, 0.5, 0], ["O", "1d", 0.5, 0.5, 0.5], ["O", "2g", 0, 0, 0.2476]], "relaxed_in": "r²SCAN", "starting_structure": "a calculated one from the Alexandria database"}, "ground_state": {"method": "r²SCAN", "program": "our DFT code", "energy_above_hull_meV_per_atom": 24, "magnetic_order": "none"}, "notes_on_the_results": {"notes": ["VASP then ran HSE06 on two of the defect's structures and on the perfect cell, with the atoms held. Those are the states that were stable in r²SCAN or might become so, and the hybrid hasn't tested any other charge. The valence-band top is the perfect cell's highest level, moved by r²SCAN's step from its k-point to the true top, and the gap of 4.5 eV is HSE06's by our DFT code.", "As the Fermi level rises through the gap, the defect's charge seems to go from 0 to −1, then −2. (0/−1) isn't settled: at a charge of 0, a further hole may well be held like the one before it, but this method can't show by how much. (−1/−2) isn't settled: at a charge of −1, the study in r²SCAN, with self-interaction taken out, traps its hole, and the hybrid binds it less than that study does, and by under 0.6 eV if at all, on a structure from that study. It isn't known whether the defect can turn positive.", "Counting from the valence-band top, the study from r²SCAN's energies, in the same gap, has (0/−1) not settled; (−1/−2) at 1.00 eV. That study's energy at a charge of −1 isn't plain r²SCAN's, whose self-interaction tends to spread a carrier. The trapped hole's energy is taken from its orbital, as calculated in the same structure without that carrier.", "At a charge of −2, its 6 nearest O (at first 2.12 Å away) move about 0.1 Å outwards.", "With self-interaction taken out, the study in r²SCAN traps a hole 1.00 eV from the valence-band top, at a charge of −1. Methods can differ by half an eV or more on such a carrier, even on one structure.", "These further numbers aren't settled. A state at a charge of −1 isn't counted, since a carrier is bound less than in r²SCAN with its self-interaction taken out. If it is counted, then by HSE06's own states, at −1 and −2, (−1/−2) lies 0.45 eV above the valence-band top. The energy of so spread a hole depends on the cell. At its one k-point, the perfect crystal's highest filled level lies 0.32 eV below the valence-band top, and the hole gains up to 0.14 eV by exchange with itself.", "HSE06 often makes so wide a gap too narrow, by a few tenths of an eV or, in the widest, by over 2 eV, so levels may lie further from one edge or both than is given, and one just inside the true gap may be missed.", "Another form of this crystal is 2 meV per atom lower, so this one may be unstable to a distortion that this supercell can't hold."]}, "run_times": {"this_property": ["Our DFT code, r²SCAN single point (8 atoms, 128 k-points): 5 s on 4 vCPUs (AMD EPYC).", "Our DFT code, HSE06 single point with band energies (8 atoms, 147 k-points, bands at 3 k-points): 23 s on 16 vCPUs (AMD EPYC).", "Our DFT code, r²SCAN single point with band energies (8 atoms, 288 k-points, bands at 4 k-points): 7 s on 4 vCPUs (AMD EPYC).", "Our DFT code, r²SCAN DFPT Γ-point phonons, permittivity and Born charges with their ground state (8 atoms, 128 k-points, further k-points of its own for the field's response): 21 s on 4 vCPUs (AMD EPYC).", "pydefect, finite-size charge corrections, 25 runs: 2 to 3 s each on 4 vCPUs, summing to 51 s.", "Its runs, timed or not, include those on the perfect crystal, and the semilocal search for the defect's structures."]}}